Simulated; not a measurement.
{"fragment": "Cl", "formula": "Cl", "covered_by": "C6H6*, 3 in the cell, or 1.8 a nm²", "abbreviations": {"C6H6": "benzene, C6H6"}, "face": "tetragonal MoSi₂(112)", "about": "Part of a network of reactions for the thermal atomic layer deposition of MoSi2 on itself. The slab was cut from the crystal at rev-vdW-DF2's lattice (a = 3.215, c = 7.867 Å), and is 8.3 Å thick, with its lowest 57% of atoms held and Si outermost. In rev-vdW-DF2 it had the lowest surface energy of 19 endings of 9 low-index faces that aren't polar, each in its smallest cell, at chemical potentials midway between those of the film's equilibria with its two neighbouring solids. In rev-vdW-DF2's tests of this slab with Cl, CO and an adatom, a finer k-mesh than the energies' moved an energy of adsorption by up to 0.02 eV (1.8%), a wider cell (where the site was the same) by 0.03 eV (2.3%), and more held layers by 0.09 eV (7.4%), where the percentages are of those energies' mean size. Its outer atoms shift off their symmetric places, in patterns that lie within 0.02 eV a cell of one another. The film is taken to be this form of the crystal, though it may grow in another, or be amorphous.", "method": "Plane-wave PAW DFT in our DFT code. rev-vdW-DF2 made the structures and vibrations, from starts that learned potentials proposed, and r²SCAN+rVV10, optB88-vdW and RPBE are single points on those structures. optB88-vdW is close kin to rev-vdW-DF2, so their agreement shows little. RPBE has no dispersion, so it binds large fragments too weakly, to the slab and to each other. A star marks what is adsorbed. Energies are electronic, with no zero-point energy unless they say so. PET-MAD ran with D3 dispersion. The slab is Mo32Si80, with its lowest 64 atoms held, in a cell of 1.65 nm² by 25 Å, with a dipole correction. Its k-mesh is 2×2 shifted for structures and 2×2 shifted for energies, which are extrapolated from a Gaussian smearing of 0.2 eV. Each energy had a search for lower electronic states. rev-vdW-DF2's also tested for a magnet, and the other methods have spin only where it found one. In a bond or a structure the slab's atoms are marked (s) and the layer's (l), and z is from the slab's highest atom under the layer alone. Atoms count as bonded within 1.22 times the sum of their covalent radii plus 0.1 Å, and hollows of different stacking aren't told apart. Wavenumbers are with the slab held still, so by the reduced mass the stretch of a bond to one of its atoms is too low, by up to about half where that atom is much the lighter. The layer is held still too, so the stretch of a heavy atom's bond to one of its light atoms can be several times too low. The layer's copies are spectators, and whatever the equation names is added to them. Every structure has that same count, which stay whole on the slab but are arranged anew, and its energy is taken against the layer alone, as its own search arranged it, which needn't be the lowest way. What is added can squeeze the spectators into the rest of a small cell, which can cost more than on a wide face at this coverage. Only a metal atom that is added, bare or in a complex, may bond to spectators, and not if one of its ligands is their like. Any other bond to one counts as another species, and so as another step. Whether such a layer would form, or last at a process's temperature, isn't tested here.", "the_layer_alone_in_rev-vdW-DF2": {"copies_by_their_bonds": {"C to 1 Si (×2)": 3}}, "known_errors": ["Against 9 binding energies of H, O and small molecules on Ru, Rh and Ir, derived from measurements, the mean absolute error was 0.33 eV (29% of the mean size) in rev-vdW-DF2, 0.49 (43%) in r²SCAN+rVV10, 0.33 (29%) in optB88-vdW and 0.29 (25%) in RPBE. In rev-vdW-DF2, all of them were too strong. RPBE's error is mostly that of NH₃ and two alkanes, which it binds too weakly or not at all. In rev-vdW-DF2, 7 differences between them of over 0.2 eV (0.61 on average) were 25% off, and 100% had the right sign. So rev-vdW-DF2 missed our pass mark (0.2 eV and 25%, with differences under 50% off and 85% right in sign). Trends between faces are barely tested. No measured case had a halogen, a precursor or a large ligand, or was on Mo or a compound.", "That check is of clean faces. Among spectators only two values were checked, water's binding among O on Ru and CO's barrier to burning among O on Rh (with 0.44 of a layer, against the measured 0.5), and the mean absolute error was 0.18 eV (20% of the mean size) in rev-vdW-DF2, 0.33 (37%) in r²SCAN+rVV10, 0.18 (21%) in optB88-vdW and 0.27 (30%) in RPBE. These are too few for a pass.", "A lower arrangement may exist. A fragment that is no step's reactant has seldom had such a start.", "Of 161 random states and tops on covered faces, a search twice as long from another seed found one lower by over 0.1 eV for 29 (18%), by 1.12 eV at most, and only a higher one for 25. It found one for 1 of the 2 that had none.", "In 14 random cases with no spin in the narrower cells, VASP's r²SCAN+rVV10 gave the saddles' heights over their two ends within 0.008 eV of this program's on average (1.0% of their mean size), and 0.04 eV at worst."], "search": "The learned potential PET-MAD relaxed 128 starts, and then 64 changes to the lowest. Some were set aside, as a spectator rose out of contact with the slab (15 starts); it bonded to a spectator (6 starts). Another learned potential relaxed the lowest again. DFT relaxed 4 of the proposed structures.", "reaction": "Cl(g) → Cl*", "its_energy_eV": {"covered": {"rev-vdW-DF2": -3.7, "r²SCAN+rVV10": -3.73, "optB88-vdW": -3.7, "RPBE": -3.28, "range": "0.45 eV, 12% of their mean size (0.03 eV without RPBE)", "signs": "agree"}, "clean": {"rev-vdW-DF2": -3.78, "r²SCAN+rVV10": -3.88, "optB88-vdW": -3.77, "RPBE": -3.45}}, "rise_from_the_clean_face_eV": {"rev-vdW-DF2": 0.08, "r²SCAN+rVV10": 0.15, "optB88-vdW": 0.06, "RPBE": 0.17, "range": "0.11 eV, 96% of their mean size (0.09 eV without RPBE)", "signs": "agree"}, "in_rev-vdW-DF2": {"bonded": "Cl to 1 Si", "bonded_on_the_clean_face": "Cl to 1 Si", "bonds_to_the_slab_Å": {"Cl1–Si(s)": [2.15]}, "bader_charge_e": -0.74, "work_function_eV": {"the_layer_alone": 4.27, "with_it": 4.47}, "to_the_nearest_spectators_Å": ["Cl1–H(l) 2.64", "Cl1–H(l) 2.65", "Cl1–H(l) 4.42"], "structure_Å": "Cl1 0.00 0.00 2.09; Si(s) -0.08 0.09 -0.05; H(l) 1.02 2.42 2.36; H(l) -2.45 -0.97 2.30; H(l) -3.09 3.13 2.51"}, "notes": ["Some of the clean face's values are from a cell of another width."], "doubts": ["Some of these results are doubtful; see the notes after them."], "notes_on_the_results": {"doubts": ["In rev-vdW-DF2 2 of 4 starts of Cl* didn't stay as they were. The lowest of those bonded to a spectator, or changed or pushed off one, 0.06 eV below the given state, which may be short-lived."]}, "run_times": ["a search for a fragment's layers with the learned potential PET-MAD (172 atoms): 1,796 s on 16 vCPUs (AMD EPYC).", "anneals by molecular dynamics, and relaxations with a learned potential, and not DFT (148 atoms): 67 s on one shared H100.", "relaxations with a learned potential, and not DFT, 2 runs (148 to 149 atoms): 3 s each on one shared H100.", "rev-vdW-DF2 relaxation of a slab in our DFT code, 9 runs (148 to 149 atoms): 151 to 809 s each on 16 vCPUs (AMD EPYC, Intel Xeon).", "rev-vdW-DF2 single point on a slab in our DFT code, with a search for lower electronic states, 3 runs (148 to 149 atoms): 31 to 280 s each on 16 vCPUs (AMD EPYC).", "a search for a fragment's poses with the learned potential PET-MAD (113 atoms): 149 s on 16 vCPUs (Intel Xeon).", "a search for a fragment's poses among spectators with the learned potential PET-MAD (149 atoms): 911 s on 16 vCPUs (Intel Xeon).", "r²SCAN+rVV10 single point on a slab in our DFT code, with a search for lower electronic states, 2 runs (148 to 149 atoms): 110 to 386 s each on 16 vCPUs (AMD EPYC, Intel Xeon).", "optB88-vdW single point on a slab in our DFT code, with a search for lower electronic states, 2 runs (148 to 149 atoms): 46 to 85 s each on 16 vCPUs (AMD EPYC, Intel Xeon).", "RPBE single point on a slab in our DFT code, with a search for lower electronic states, 2 runs (148 to 149 atoms): 46 to 96 s each on 16 vCPUs (AMD EPYC, Intel Xeon).", "rev-vdW-DF2 force constants of an adsorbate by finite differences in our DFT code (149 atoms): 113 s on 16 vCPUs (AMD EPYC)."]}